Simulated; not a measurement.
{"material": "amorphous Ti₀.₉Si₀.₁O₂ on 4H-SiC", "family": "amorphous insulators on GaN and silicon carbide", "design": {"channel": "4H-SiC", "host": "Ti", "guest": "Si", "share": 0.1, "nitrogen": 0}, "what": "one periodic stack of amorphous Ti₀.₉Si₀.₁O₂ and 4H-SiC(0001), with two interfaces", "formula": "Ti29C120H24O76Si123", "method": "Quenched from the melt with the learned potential PET-MAD, and partly relaxed in r²SCAN with the channel's inner planes held. The barriers use this stack's line-up, HSE06 edges for the channel, and dielectric-dependent PBE0 edges for the vibrating glass. The channel is two mirrored halves, whose backs are capped with hydrogen and face each other across a gap.", "check_against_measurements": {"summary": "Barriers for holes were compared with 18 photoemission values from three groups, mostly of simple oxides on GaN. A change of insulator within one group's values was 0.63 eV off, against 1.03 eV for predicting no change, but among the metal oxides alone it was hardly better than predicting no change. Barriers for electrons failed the same check (1.6 eV off, no better than no change), and oxynitrides, the interface's own dipole and the other properties are unchecked.", "properties": {"barrier for holes": {"bar": "missed, with an error in a change of 0.63 eV, where 0.5 was allowed and predicting no change gives 1.03", "least_change_taken_as_resolved": "0.65 eV"}}, "failed": {"barrier for electrons": "an error in a change of 1.63 eV, against a bar of 0.50 and 1.60 for predicting no change"}}, "caveats": ["The hybrid's gaps of these glasses can miss those of real films by about 2 eV either way. Silica's is 9.9 eV against a measured 8.9 (Afanas'ev and Stesmans, 2000), and MgO's barriers on GaN are 2.3 eV for holes and 0.1 for electrons, against a measured 1.2 and 2.8 (Supardan and colleagues, 2019)."], "caution": "Some of these results are doubtful; see the notes after them.", "quench_ps": 13.8, "barriers_ev": {"electrons": -0.214, "holes": 2.078}, "r2scan_gap_at_one_k_point_ev": 1.888, "largest_force_left_ev_angstrom": 0.075, "structure_from_learned_potential": {"lattice_angstrom": [[9.228, 5.328, 0.0], [-9.228, 5.328, 0.0], [0.0, 0.0, 45.579]], "sites_fractional": [["Si", 0.0021, 0.5067, 0.601], ["Si", 0.1688, 0.8346, 0.6022], ["Si", 0.0012, 0.0095, 0.6026], ["Si", 0.1701, 0.3365, 0.6013], ["Si", 0.3321, 0.6677, 0.6007], ["Si", 0.33, 0.1677, 0.6012], ["Si", 0.5009, 0.505, 0.6013], ["Si", 0.6659, 0.8426, 0.6032], ["Si", 0.5005, 0.0032, 0.6012], ["Si", 0.6585, 0.3337, 0.5974], ["Si", 0.8298, 0.6701, 0.6019], ["Si", 0.8295, 0.1806, 0.6026], ["C", 0.1668, 0.6698, 0.5866], ["C", 0.333, 0.0023, 0.588], ["C", 0.1661, 0.1697, 0.5867], ["C", 0.3343, 0.5028, 0.5871], ["C", 0.4988, 0.8355, 0.5876], ["C", 0.4941, 0.3365, 0.5864], ["C", 0.6664, 0.674, 0.5881], ["C", 0.8329, 0.0097, 0.5895], ["C", 0.6643, 0.1693, 0.5859], ["C", 0.8322, 0.5032, 0.5878], ["C", 1.0, 0.8377, 0.5896], ["C", 0.0014, 0.3383, 0.5887], ["Si", 0.1668, 0.6673, 0.5458], ["Si", 0.3331, 0.0001, 0.5464], ["Si", 0.1665, 0.1671, 0.546], ["Si", 0.3336, 0.5002, 0.546], ["Si", 0.4999, 0.8335, 0.5463], ["Si", 0.4981, 0.3337, 0.5455], ["Si", 0.6665, 0.6684, 0.5465], ["Si", 0.8332, 0.0021, 0.547], ["Si", 0.6664, 0.1663, 0.5453], ["Si", 0.8337, 0.5011, 0.546], ["Si", 0.0001, 0.8343, 0.547], ["Si", 0.0002, 0.3338, 0.5465], ["C", 0.1667, 0.5, 0.5323], ["C", 0.3333, 0.8333, 0.5323], ["C", 0.1667, 1.0, 0.5323], ["C", 0.3333, 0.3333, 0.5323], ["C", 0.5, 0.6667, 0.5323], ["C", 0.5, 0.1667, 0.5323], ["C", 0.6667, 0.5, 0.5323], ["C", 0.8333, 0.8333, 0.5323], ["C", 0.6667, 1.0, 0.5323], ["C", 0.8333, 0.3333, 0.5323], ["C", 0.0, 0.6667, 0.5323], ["C", 0.0, 0.1667, 0.5323], ["Si", 0.1667, 0.5, 0.4908], ["Si", 0.3333, 0.8333, 0.4908], ["Si", 0.1667, 1.0, 0.4908], ["Si", 0.3333, 0.3333, 0.4908], ["Si", 0.5, 0.6667, 0.4908], ["Si", 0.5, 0.1667, 0.4908], ["Si", 0.6667, 0.5, 0.4908], ["Si", 0.8333, 0.8333, 0.4908], ["Si", 0.6667, 1.0, 0.4908], ["Si", 0.8333, 0.3333, 0.4908], ["Si", 0.0, 0.6667, 0.4908], ["Si", 0.0, 0.1667, 0.4908], ["C", 0.1667, 0.6667, 0.4769], ["C", 0.3333, 0.0, 0.4769], ["C", 0.1667, 0.1667, 0.4769], ["C", 0.3333, 0.5, 0.4769], ["C", 0.5, 0.8333, 0.4769], ["C", 0.5, 0.3333, 0.4769], ["C", 0.6667, 0.6667, 0.4769], ["C", 0.8333, 0.0, 0.4769], ["C", 0.6667, 0.1667, 0.4769], ["C", 0.8333, 0.5, 0.4769], ["C", 0.0, 0.8333, 0.4769], ["C", 0.0, 0.3333, 0.4769], ["Si", 0.1667, 0.6667, 0.4355], ["Si", 0.3333, 0.0, 0.4355], ["Si", 0.1667, 0.1667, 0.4355], ["Si", 0.3333, 0.5, 0.4355], ["Si", 0.5, 0.8333, 0.4355], ["Si", 0.5, 0.3333, 0.4355], ["Si", 0.6667, 0.6667, 0.4355], ["Si", 0.8333, 0.0, 0.4355], ["Si", 0.6667, 0.1667, 0.4355], ["Si", 0.8333, 0.5, 0.4355], ["Si", 0.0, 0.8333, 0.4355], ["Si", 0.0, 0.3333, 0.4355], ["C", 1.0, 0.5, 0.4218], ["C", 0.1667, 0.8333, 0.4218], ["C", 0.0, 0.0, 0.4218], ["C", 0.1667, 0.3333, 0.4218], ["C", 0.3333, 0.6667, 0.4218], ["C", 0.3333, 0.1667, 0.4218], ["C", 0.5, 0.5, 0.4218], ["C", 0.6667, 0.8333, 0.4218], ["C", 0.5, 1.0, 0.4218], ["C", 0.6667, 0.3333, 0.4218], ["C", 0.8333, 0.6667, 0.4218], ["C", 0.8333, 0.1667, 0.4218], ["Si", 1.0, 0.5, 0.3803], ["Si", 0.1667, 0.8333, 0.3803], ["Si", 0.0, 0.0, 0.3803], ["Si", 0.1667, 0.3333, 0.3803], ["Si", 0.3333, 0.6667, 0.3803], ["Si", 0.3333, 0.1667, 0.3803], ["Si", 0.5, 0.5, 0.3803], ["Si", 0.6667, 0.8333, 0.3803], ["Si", 0.5, 1.0, 0.3803], ["Si", 0.6667, 0.3333, 0.3803], ["Si", 0.8333, 0.6667, 0.3803], ["Si", 0.8333, 0.1667, 0.3803], ["C", 0.1667, 0.6667, 0.3664], ["C", 0.3333, 0.0, 0.3664], ["C", 0.1667, 0.1667, 0.3664], ["C", 0.3333, 0.5, 0.3664], ["C", 0.5, 0.8333, 0.3664], ["C", 0.5, 0.3333, 0.3664], ["C", 0.6667, 0.6667, 0.3664], ["C", 0.8333, 0.0, 0.3664], ["C", 0.6667, 0.1667, 0.3664], ["C", 0.8333, 0.5, 0.3664], ["C", 0.0, 0.8333, 0.3664], ["C", 0.0, 0.3333, 0.3664], ["H", 0.1667, 0.6667, 0.343], ["H", 0.3333, 0.0, 0.343], ["H", 0.1667, 0.1667, 0.343], ["H", 0.3333, 0.5, 0.343], ["H", 0.5, 0.8333, 0.343], ["H", 0.5, 0.3333, 0.343], ["H", 0.6667, 0.6667, 0.343], ["H", 0.8333, 0.0, 0.343], ["H", 0.6667, 0.1667, 0.343], ["H", 0.8333, 0.5, 0.343], ["H", 0.0, 0.8333, 0.343], ["H", 0.0, 0.3333, 0.343], ["Si", 0.003, 0.4971, 0.9995], ["Si", 0.1691, 0.8316, 0.9994], ["Si", 0.0029, 0.9974, 0.0006], ["Si", 0.1682, 0.3333, 0.9998], ["Si", 0.3352, 0.6642, 0.0009], ["Si", 0.3319, 0.1624, 0.9991], ["Si", 0.5018, 0.4994, 0.0009], ["Si", 0.6724, 0.8314, 0.0], ["Si", 0.4987, 0.9927, 0.9993], ["Si", 0.6676, 0.3345, 0.9988], ["Si", 0.8344, 0.6647, 0.0007], ["Si", 0.8348, 0.1631, 0.9988], ["C", 0.1678, 0.6654, 0.0137], ["C", 0.3346, 0.9978, 0.0136], ["C", 0.1679, 0.1661, 0.0133], ["C", 0.3348, 0.4983, 0.014], ["C", 0.504, 0.8305, 0.0138], ["C", 0.4993, 0.3301, 0.0132], ["C", 0.6682, 0.6648, 0.0147], ["C", 0.8363, 0.9992, 0.0138], ["C", 0.6665, 0.1648, 0.0116], ["C", 0.8357, 0.4979, 0.0132], ["C", 0.0026, 0.8307, 0.0139], ["C", 0.9999, 0.3301, 0.0136], ["Si", 0.1665, 0.6666, 0.0551], ["Si", 0.3335, 0.9996, 0.055], ["Si", 0.1669, 0.1667, 0.055], ["Si", 0.3335, 0.4997, 0.0553], ["Si", 0.5008, 0.8329, 0.0551], ["Si", 0.4997, 0.3324, 0.0549], ["Si", 0.6668, 0.6665, 0.0556], ["Si", 0.8339, 0.0002, 0.0552], ["Si", 0.6666, 0.1665, 0.0543], ["Si", 0.8338, 0.4995, 0.0549], ["Si", 0.0006, 0.8328, 0.0552], ["Si", 0.9997, 0.3325, 0.055], ["C", 0.1667, 0.5, 0.0689], ["C", 0.3333, 0.8333, 0.0689], ["C", 0.1667, 1.0, 0.0689], ["C", 0.3333, 0.3333, 0.0689], ["C", 0.5, 0.6667, 0.0689], ["C", 0.5, 0.1667, 0.0689], ["C", 0.6667, 0.5, 0.0689], ["C", 0.8333, 0.8333, 0.0689], ["C", 0.6667, 1.0, 0.0689], ["C", 0.8333, 0.3333, 0.0689], ["C", 0.0, 0.6667, 0.0689], ["C", 0.0, 0.1667, 0.0689], ["Si", 0.1667, 0.5, 0.1105], ["Si", 0.3333, 0.8333, 0.1105], ["Si", 0.1667, 1.0, 0.1105], ["Si", 0.3333, 0.3333, 0.1105], ["Si", 0.5, 0.6667, 0.1105], ["Si", 0.5, 0.1667, 0.1105], ["Si", 0.6667, 0.5, 0.1105], ["Si", 0.8333, 0.8333, 0.1105], ["Si", 0.6667, 1.0, 0.1105], ["Si", 0.8333, 0.3333, 0.1105], ["Si", 0.0, 0.6667, 0.1105], ["Si", 0.0, 0.1667, 0.1105], ["C", 0.1667, 0.6667, 0.1243], ["C", 0.3333, 0.0, 0.1243], ["C", 0.1667, 0.1667, 0.1243], ["C", 0.3333, 0.5, 0.1243], ["C", 0.5, 0.8333, 0.1243], ["C", 0.5, 0.3333, 0.1243], ["C", 0.6667, 0.6667, 0.1243], ["C", 0.8333, 0.0, 0.1243], ["C", 0.6667, 0.1667, 0.1243], ["C", 0.8333, 0.5, 0.1243], ["C", 0.0, 0.8333, 0.1243], ["C", 0.0, 0.3333, 0.1243], ["Si", 0.1667, 0.6667, 0.1657], ["Si", 0.3333, 0.0, 0.1657], ["Si", 0.1667, 0.1667, 0.1657], ["Si", 0.3333, 0.5, 0.1657], ["Si", 0.5, 0.8333, 0.1657], ["Si", 0.5, 0.3333, 0.1657], ["Si", 0.6667, 0.6667, 0.1657], ["Si", 0.8333, 0.0, 0.1657], ["Si", 0.6667, 0.1667, 0.1657], ["Si", 0.8333, 0.5, 0.1657], ["Si", 0.0, 0.8333, 0.1657], ["Si", 0.0, 0.3333, 0.1657], ["C", 1.0, 0.5, 0.1794], ["C", 0.1667, 0.8333, 0.1794], ["C", 0.0, 0.0, 0.1794], ["C", 0.1667, 0.3333, 0.1794], ["C", 0.3333, 0.6667, 0.1794], ["C", 0.3333, 0.1667, 0.1794], ["C", 0.5, 0.5, 0.1794], ["C", 0.6667, 0.8333, 0.1794], ["C", 0.5, 1.0, 0.1794], ["C", 0.6667, 0.3333, 0.1794], ["C", 0.8333, 0.6667, 0.1794], ["C", 0.8333, 0.1667, 0.1794], ["Si", 1.0, 0.5, 0.221], ["Si", 0.1667, 0.8333, 0.221], ["Si", 0.0, 0.0, 0.221], ["Si", 0.1667, 0.3333, 0.221], ["Si", 0.3333, 0.6667, 0.221], ["Si", 0.3333, 0.1667, 0.221], ["Si", 0.5, 0.5, 0.221], ["Si", 0.6667, 0.8333, 0.221], ["Si", 0.5, 1.0, 0.221], ["Si", 0.6667, 0.3333, 0.221], ["Si", 0.8333, 0.6667, 0.221], ["Si", 0.8333, 0.1667, 0.221], ["C", 0.1667, 0.6667, 0.2348], ["C", 0.3333, 0.0, 0.2348], ["C", 0.1667, 0.1667, 0.2348], ["C", 0.3333, 0.5, 0.2348], ["C", 0.5, 0.8333, 0.2348], ["C", 0.5, 0.3333, 0.2348], ["C", 0.6667, 0.6667, 0.2348], ["C", 0.8333, 0.0, 0.2348], ["C", 0.6667, 0.1667, 0.2348], ["C", 0.8333, 0.5, 0.2348], ["C", 0.0, 0.8333, 0.2348], ["C", 0.0, 0.3333, 0.2348], ["H", 0.1667, 0.6667, 0.2583], ["H", 0.3333, 0.0, 0.2583], ["H", 0.1667, 0.1667, 0.2583], ["H", 0.3333, 0.5, 0.2583], ["H", 0.5, 0.8333, 0.2583], ["H", 0.5, 0.3333, 0.2583], ["H", 0.6667, 0.6667, 0.2583], ["H", 0.8333, 0.0, 0.2583], ["H", 0.6667, 0.1667, 0.2583], ["H", 0.8333, 0.5, 0.2583], ["H", 0.0, 0.8333, 0.2583], ["H", 0.0, 0.3333, 0.2583], ["O", 0.7888, 0.4864, 0.7362], ["O", 0.1594, 0.3966, 0.7439], ["O", 0.6267, 0.1432, 0.8074], ["Ti", 0.502, 0.7378, 0.7147], ["O", 0.8157, 0.832, 0.8635], ["O", 0.8092, 0.66, 0.6376], ["O", 0.8181, 0.6942, 0.6966], ["O", 0.1825, 0.839, 0.9627], ["O", 0.3074, 0.3336, 0.6833], ["O", 0.289, 0.6004, 0.8527], ["O", 0.4734, 0.0925, 0.865], ["Ti", 0.0857, 0.0369, 0.7342], ["O", 0.3402, 0.6656, 0.7344], ["O", 0.7718, 0.0257, 0.6949], ["Ti", 0.4899, 0.0072, 0.8307], ["O", 0.5387, 0.6703, 0.8785], ["Si", 0.7204, 0.2873, 0.6566], ["Ti", 0.3542, 0.3209, 0.8915], ["O", 0.3151, 0.1576, 0.6371], ["O", 0.0817, 0.9984, 0.8057], ["O", 0.0492, 0.7371, 0.8096], ["O", 0.0202, 0.8424, 0.7407], ["Ti", 0.6991, 0.2961, 0.7832], ["O", 0.2098, 0.1331, 0.9025], ["Ti", 0.6267, 0.9787, 0.6653], ["Ti", 0.3522, 0.4918, 0.6648], ["O", 0.5871, 0.3724, 0.7951], ["O", 0.3403, 0.974, 0.9172], ["O", 0.6798, 0.5148, 0.8508], ["Ti", 0.3358, 0.8121, 0.9409], ["O", 0.0156, 0.49, 0.9637], ["O", 0.3896, 0.344, 0.8526], ["Ti", 0.6568, 0.8449, 0.8392], ["O", 0.7461, 0.6682, 0.9165], ["O", 0.0203, 0.8793, 0.9162], ["Ti", 0.5305, 0.453, 0.8241], ["O", 0.5711, 0.6527, 0.8229], ["O", 0.1227, 0.0618, 0.6956], ["Ti", 0.1479, 0.5318, 0.7227], ["O", 0.6037, 0.9592, 0.8614], ["Si", 0.8426, 0.1449, 0.9275], ["O", 0.532, 0.399, 0.909], ["Ti", 0.5285, 0.017, 0.8946], ["O", 0.7009, 0.8358, 0.9644], ["O", 0.2315, 0.1819, 0.7561], ["O", 0.8612, 0.0062, 0.9172], ["Ti", 0.0461, 0.5904, 0.7891], ["O", 0.2268, 0.5464, 0.6843], ["O", 0.1787, 0.8141, 0.6377], ["Ti", 0.368, 0.6241, 0.8164], ["O", 0.0183, 0.0369, 0.6379], ["O", 0.8105, 0.2167, 0.6384], ["Ti", 0.1225, 0.4482, 0.9376], ["O", 0.6967, 0.1326, 0.913], ["O", 0.1083, 0.9096, 0.8569], ["Ti", 0.6932, 0.6473, 0.8777], ["O", 0.9508, 0.3776, 0.7095], ["O", 0.0632, 0.6152, 0.7493], ["O", 0.5182, 0.01, 0.6365], ["O", 0.4799, 0.8512, 0.6876], ["Ti", 0.0208, 0.9769, 0.8806], ["Ti", 0.9481, 0.6729, 0.722], ["Ti", 0.7748, 0.3353, 0.7151], ["O", 0.3143, 0.144, 0.9633], ["O", 0.0114, 0.5194, 0.6372], ["O", 0.0226, 0.1196, 0.8577], ["O", 0.7567, 0.4336, 0.6772], ["O", 0.5065, 0.5095, 0.6375], ["O", 0.3254, 0.6621, 0.965], ["O", 0.3661, 0.4523, 0.798], ["Ti", 0.1595, 0.6576, 0.6591], ["O", 0.4571, 0.8229, 0.909], ["Si", 0.1407, 0.9019, 0.8219], ["O", 0.8227, 0.6649, 0.9649], ["Ti", 0.7679, 0.0438, 0.7333], ["O", 0.0601, 0.2519, 0.7988], ["O", 0.5143, 0.5053, 0.9648], ["Ti", 0.9842, 0.0866, 0.8189], ["O", 0.6662, 0.8655, 0.6388], ["O", 0.8787, 0.4191, 0.7952], ["O", 0.2034, 0.6267, 0.9154], ["O", 0.7143, 0.1944, 0.7467], ["Ti", 0.2135, 0.3252, 0.7739], ["Ti", 0.6977, 0.5827, 0.6698], ["O", 0.007, 0.981, 0.9648], ["O", 0.8333, 0.153, 0.9631], ["Ti", 0.3495, 0.6285, 0.8903], ["Ti", 0.6459, 0.4948, 0.9421], ["O", 0.1896, 0.3364, 0.6372], ["O", 0.6313, 0.3192, 0.6325], ["O", 0.9387, 0.0671, 0.7452], ["O", 0.6528, 0.1759, 0.6837], ["O", 0.3189, 0.6501, 0.6364], ["O", 0.2071, 0.5842, 0.7958], ["O", 0.9811, 0.298, 0.9173], ["O", 0.2908, 0.4447, 0.9052], ["O", 0.7873, 0.9694, 0.8142], ["Ti", 0.1801, 0.1639, 0.6608], ["Ti", 0.8481, 0.8488, 0.9406], ["O", 0.6338, 0.8589, 0.7418], ["O", 0.1715, 0.3476, 0.9641], ["O", 0.0794, 0.6717, 0.6948], ["O", 0.6694, 0.3602, 0.963], ["O", 0.4787, 0.9578, 0.9641], ["Ti", 0.2052, 0.0082, 0.9347], ["O", 0.311, 0.9609, 0.8164], ["O", 0.4813, 0.8262, 0.8167], ["O", 0.5319, 0.6099, 0.6891]]}, "structure_after_r2scan": {"lattice_angstrom": [[9.228, 5.328, 0.0], [-9.228, 5.328, 0.0], [0.0, 0.0, 45.579]], "sites_fractional": [["Si", 0.0018, 0.5053, 0.6009], ["Si", 0.1687, 0.8335, 0.6022], ["Si", 0.0013, 0.0086, 0.6026], ["Si", 0.1704, 0.3357, 0.6012], ["Si", 0.3321, 0.6669, 0.6005], ["Si", 0.3304, 0.1666, 0.6012], ["Si", 0.5011, 0.5041, 0.6012], ["Si", 0.6662, 0.8412, 0.6029], ["Si", 0.5009, 0.0026, 0.6012], ["Si", 0.6591, 0.333, 0.5978], ["Si", 0.8299, 0.669, 0.6019], ["Si", 0.8299, 0.1792, 0.6024], ["C", 0.1666, 0.6689, 0.5866], ["C", 0.3332, 0.0013, 0.5882], ["C", 0.1665, 0.169, 0.5868], ["C", 0.3344, 0.5022, 0.5872], ["C", 0.4988, 0.8348, 0.5878], ["C", 0.4949, 0.3356, 0.5866], ["C", 0.6668, 0.6731, 0.5882], ["C", 0.8331, 0.0086, 0.5895], ["C", 0.6646, 0.1689, 0.586], ["C", 0.8321, 0.5023, 0.5879], ["C", 0.0, 0.8369, 0.5898], ["C", 0.0017, 0.3374, 0.5887], ["Si", 0.1667, 0.667, 0.5458], ["Si", 0.3332, 0.9999, 0.5464], ["Si", 0.1666, 0.167, 0.5459], ["Si", 0.3336, 0.5001, 0.546], ["Si", 0.4998, 0.8333, 0.5463], ["Si", 0.4981, 0.3334, 0.5456], ["Si", 0.6665, 0.6682, 0.5465], ["Si", 0.8333, 0.0019, 0.547], ["Si", 0.6663, 0.1662, 0.5454], ["Si", 0.8337, 0.5009, 0.546], ["Si", 0.0001, 0.8341, 0.547], ["Si", 0.0003, 0.3336, 0.5464], ["C", 0.1667, 0.5, 0.5323], ["C", 0.3333, 0.8333, 0.5323], ["C", 0.1667, 1.0, 0.5323], ["C", 0.3333, 0.3333, 0.5323], ["C", 0.5, 0.6667, 0.5323], ["C", 0.5, 0.1667, 0.5323], ["C", 0.6667, 0.5, 0.5323], ["C", 0.8333, 0.8333, 0.5323], ["C", 0.6667, 1.0, 0.5323], ["C", 0.8333, 0.3333, 0.5323], ["C", 0.0, 0.6667, 0.5323], ["C", 0.0, 0.1667, 0.5323], ["Si", 0.1667, 0.5, 0.4908], ["Si", 0.3333, 0.8333, 0.4908], ["Si", 0.1667, 1.0, 0.4908], ["Si", 0.3333, 0.3333, 0.4908], ["Si", 0.5, 0.6667, 0.4908], ["Si", 0.5, 0.1667, 0.4908], ["Si", 0.6667, 0.5, 0.4908], ["Si", 0.8333, 0.8333, 0.4908], ["Si", 0.6667, 1.0, 0.4908], ["Si", 0.8333, 0.3333, 0.4908], ["Si", 0.0, 0.6667, 0.4908], ["Si", 0.0, 0.1667, 0.4908], ["C", 0.1667, 0.6667, 0.4769], ["C", 0.3333, 0.0, 0.4769], ["C", 0.1667, 0.1667, 0.4769], ["C", 0.3333, 0.5, 0.4769], ["C", 0.5, 0.8333, 0.4769], ["C", 0.5, 0.3333, 0.4769], ["C", 0.6667, 0.6667, 0.4769], ["C", 0.8333, 0.0, 0.4769], ["C", 0.6667, 0.1667, 0.4769], ["C", 0.8333, 0.5, 0.4769], ["C", 0.0, 0.8333, 0.4769], ["C", 0.0, 0.3333, 0.4769], ["Si", 0.1667, 0.6667, 0.4355], ["Si", 0.3333, 0.0, 0.4355], ["Si", 0.1667, 0.1667, 0.4355], ["Si", 0.3333, 0.5, 0.4355], ["Si", 0.5, 0.8333, 0.4355], ["Si", 0.5, 0.3333, 0.4355], ["Si", 0.6667, 0.6667, 0.4355], ["Si", 0.8333, 0.0, 0.4355], ["Si", 0.6667, 0.1667, 0.4355], ["Si", 0.8333, 0.5, 0.4355], ["Si", 0.0, 0.8333, 0.4355], ["Si", 0.0, 0.3333, 0.4355], ["C", 1.0, 0.5, 0.4218], ["C", 0.1667, 0.8333, 0.4218], ["C", 0.0, 0.0, 0.4218], ["C", 0.1667, 0.3333, 0.4218], ["C", 0.3333, 0.6667, 0.4218], ["C", 0.3333, 0.1667, 0.4218], ["C", 0.5, 0.5, 0.4218], ["C", 0.6667, 0.8333, 0.4218], ["C", 0.5, 1.0, 0.4218], ["C", 0.6667, 0.3333, 0.4218], ["C", 0.8333, 0.6667, 0.4218], ["C", 0.8333, 0.1667, 0.4218], ["Si", 1.0, 0.5, 0.3803], ["Si", 0.1667, 0.8333, 0.3803], ["Si", 0.0, 0.0, 0.3803], ["Si", 0.1667, 0.3333, 0.3803], ["Si", 0.3333, 0.6667, 0.3803], ["Si", 0.3333, 0.1667, 0.3803], ["Si", 0.5, 0.5, 0.3803], ["Si", 0.6667, 0.8333, 0.3803], ["Si", 0.5, 1.0, 0.3803], ["Si", 0.6667, 0.3333, 0.3803], ["Si", 0.8333, 0.6667, 0.3803], ["Si", 0.8333, 0.1667, 0.3803], ["C", 0.1667, 0.6667, 0.3664], ["C", 0.3333, 0.0, 0.3664], ["C", 0.1667, 0.1667, 0.3664], ["C", 0.3333, 0.5, 0.3664], ["C", 0.5, 0.8333, 0.3664], ["C", 0.5, 0.3333, 0.3664], ["C", 0.6667, 0.6667, 0.3664], ["C", 0.8333, 0.0, 0.3664], ["C", 0.6667, 0.1667, 0.3664], ["C", 0.8333, 0.5, 0.3664], ["C", 0.0, 0.8333, 0.3664], ["C", 0.0, 0.3333, 0.3664], ["H", 0.1667, 0.6667, 0.343], ["H", 0.3333, 0.0, 0.343], ["H", 0.1667, 0.1667, 0.343], ["H", 0.3333, 0.5, 0.343], ["H", 0.5, 0.8333, 0.343], ["H", 0.5, 0.3333, 0.343], ["H", 0.6667, 0.6667, 0.343], ["H", 0.8333, 0.0, 0.343], ["H", 0.6667, 0.1667, 0.343], ["H", 0.8333, 0.5, 0.343], ["H", 0.0, 0.8333, 0.343], ["H", 0.0, 0.3333, 0.343], ["Si", 0.0011, 0.4952, 0.9996], ["Si", 0.1678, 0.8301, 0.9998], ["Si", 0.0015, 0.9957, 0.0006], ["Si", 0.1664, 0.3318, 0.9997], ["Si", 0.3343, 0.6631, 0.0012], ["Si", 0.3306, 0.1611, 0.9993], ["Si", 0.5006, 0.4983, 0.001], ["Si", 0.6711, 0.83, 0.0001], ["Si", 0.4976, 0.9915, 0.9994], ["Si", 0.6667, 0.3333, 0.999], ["Si", 0.8329, 0.6633, 0.0008], ["Si", 0.8329, 0.1611, 0.9989], ["C", 0.1666, 0.6639, 0.0137], ["C", 0.3337, 0.9969, 0.0136], ["C", 0.1667, 0.1649, 0.0132], ["C", 0.3336, 0.4968, 0.0139], ["C", 0.5033, 0.8296, 0.0138], ["C", 0.4982, 0.3289, 0.0131], ["C", 0.667, 0.6635, 0.0147], ["C", 0.8353, 0.998, 0.0138], ["C", 0.6655, 0.1636, 0.0115], ["C", 0.8347, 0.497, 0.0133], ["C", 0.0013, 0.8294, 0.0139], ["C", 0.9982, 0.3283, 0.0136], ["Si", 0.1662, 0.6663, 0.0551], ["Si", 0.3333, 0.9995, 0.055], ["Si", 0.1665, 0.1665, 0.055], ["Si", 0.3334, 0.4994, 0.0553], ["Si", 0.5009, 0.8327, 0.0552], ["Si", 0.4994, 0.3321, 0.0549], ["Si", 0.6665, 0.6663, 0.0555], ["Si", 0.8338, 0.9999, 0.0551], ["Si", 0.6663, 0.1662, 0.0543], ["Si", 0.8337, 0.4994, 0.0549], ["Si", 0.0004, 0.8324, 0.0553], ["Si", 0.9994, 0.3321, 0.0549], ["C", 0.1667, 0.5, 0.0689], ["C", 0.3333, 0.8333, 0.0689], ["C", 0.1667, 1.0, 0.0689], ["C", 0.3333, 0.3333, 0.0689], ["C", 0.5, 0.6667, 0.0689], ["C", 0.5, 0.1667, 0.0689], ["C", 0.6667, 0.5, 0.0689], ["C", 0.8333, 0.8333, 0.0689], ["C", 0.6667, 1.0, 0.0689], ["C", 0.8333, 0.3333, 0.0689], ["C", 0.0, 0.6667, 0.0689], ["C", 0.0, 0.1667, 0.0689], ["Si", 0.1667, 0.5, 0.1105], ["Si", 0.3333, 0.8333, 0.1105], ["Si", 0.1667, 1.0, 0.1105], ["Si", 0.3333, 0.3333, 0.1105], ["Si", 0.5, 0.6667, 0.1105], ["Si", 0.5, 0.1667, 0.1105], ["Si", 0.6667, 0.5, 0.1105], ["Si", 0.8333, 0.8333, 0.1105], ["Si", 0.6667, 1.0, 0.1105], ["Si", 0.8333, 0.3333, 0.1105], ["Si", 0.0, 0.6667, 0.1105], ["Si", 0.0, 0.1667, 0.1105], ["C", 0.1667, 0.6667, 0.1243], ["C", 0.3333, 0.0, 0.1243], ["C", 0.1667, 0.1667, 0.1243], ["C", 0.3333, 0.5, 0.1243], ["C", 0.5, 0.8333, 0.1243], ["C", 0.5, 0.3333, 0.1243], ["C", 0.6667, 0.6667, 0.1243], ["C", 0.8333, 0.0, 0.1243], ["C", 0.6667, 0.1667, 0.1243], ["C", 0.8333, 0.5, 0.1243], ["C", 0.0, 0.8333, 0.1243], ["C", 0.0, 0.3333, 0.1243], ["Si", 0.1667, 0.6667, 0.1657], ["Si", 0.3333, 0.0, 0.1657], ["Si", 0.1667, 0.1667, 0.1657], ["Si", 0.3333, 0.5, 0.1657], ["Si", 0.5, 0.8333, 0.1657], ["Si", 0.5, 0.3333, 0.1657], ["Si", 0.6667, 0.6667, 0.1657], ["Si", 0.8333, 0.0, 0.1657], ["Si", 0.6667, 0.1667, 0.1657], ["Si", 0.8333, 0.5, 0.1657], ["Si", 0.0, 0.8333, 0.1657], ["Si", 0.0, 0.3333, 0.1657], ["C", 1.0, 0.5, 0.1794], ["C", 0.1667, 0.8333, 0.1794], ["C", 0.0, 0.0, 0.1794], ["C", 0.1667, 0.3333, 0.1794], ["C", 0.3333, 0.6667, 0.1794], ["C", 0.3333, 0.1667, 0.1794], ["C", 0.5, 0.5, 0.1794], ["C", 0.6667, 0.8333, 0.1794], ["C", 0.5, 1.0, 0.1794], ["C", 0.6667, 0.3333, 0.1794], ["C", 0.8333, 0.6667, 0.1794], ["C", 0.8333, 0.1667, 0.1794], ["Si", 1.0, 0.5, 0.221], ["Si", 0.1667, 0.8333, 0.221], ["Si", 0.0, 0.0, 0.221], ["Si", 0.1667, 0.3333, 0.221], ["Si", 0.3333, 0.6667, 0.221], ["Si", 0.3333, 0.1667, 0.221], ["Si", 0.5, 0.5, 0.221], ["Si", 0.6667, 0.8333, 0.221], ["Si", 0.5, 1.0, 0.221], ["Si", 0.6667, 0.3333, 0.221], ["Si", 0.8333, 0.6667, 0.221], ["Si", 0.8333, 0.1667, 0.221], ["C", 0.1667, 0.6667, 0.2348], ["C", 0.3333, 0.0, 0.2348], ["C", 0.1667, 0.1667, 0.2348], ["C", 0.3333, 0.5, 0.2348], ["C", 0.5, 0.8333, 0.2348], ["C", 0.5, 0.3333, 0.2348], ["C", 0.6667, 0.6667, 0.2348], ["C", 0.8333, 0.0, 0.2348], ["C", 0.6667, 0.1667, 0.2348], ["C", 0.8333, 0.5, 0.2348], ["C", 0.0, 0.8333, 0.2348], ["C", 0.0, 0.3333, 0.2348], ["H", 0.1667, 0.6667, 0.2583], ["H", 0.3333, 0.0, 0.2583], ["H", 0.1667, 0.1667, 0.2583], ["H", 0.3333, 0.5, 0.2583], ["H", 0.5, 0.8333, 0.2583], ["H", 0.5, 0.3333, 0.2583], ["H", 0.6667, 0.6667, 0.2583], ["H", 0.8333, 0.0, 0.2583], ["H", 0.6667, 0.1667, 0.2583], ["H", 0.8333, 0.5, 0.2583], ["H", 0.0, 0.8333, 0.2583], ["H", 0.0, 0.3333, 0.2583], ["O", 0.7931, 0.4846, 0.7364], ["O", 0.1704, 0.3958, 0.7436], ["O", 0.6201, 0.1302, 0.8068], ["Ti", 0.5058, 0.7357, 0.7143], ["O", 0.8059, 0.8328, 0.8643], ["O", 0.8113, 0.6586, 0.6379], ["O", 0.8212, 0.6912, 0.6971], ["O", 0.18, 0.836, 0.9628], ["O", 0.3063, 0.3315, 0.6836], ["O", 0.2995, 0.6095, 0.8529], ["O", 0.4715, 0.0846, 0.8639], ["Ti", 0.0914, 0.0361, 0.7342], ["O", 0.3456, 0.6671, 0.7351], ["O", 0.7795, 0.027, 0.694], ["Ti", 0.4846, 0.9943, 0.8303], ["O", 0.5201, 0.6336, 0.8857], ["Si", 0.7242, 0.2864, 0.6568], ["Ti", 0.3471, 0.3175, 0.8918], ["O", 0.3159, 0.1564, 0.6373], ["O", 0.08, 0.9826, 0.8057], ["O", 0.0365, 0.7162, 0.8107], ["O", 0.028, 0.8421, 0.7407], ["Ti", 0.6985, 0.2854, 0.7832], ["O", 0.2055, 0.1277, 0.9026], ["Ti", 0.6298, 0.977, 0.6645], ["Ti", 0.3521, 0.4885, 0.6643], ["O", 0.5919, 0.3665, 0.7959], ["O", 0.337, 0.9713, 0.9171], ["O", 0.6796, 0.5048, 0.8523], ["Ti", 0.3324, 0.8084, 0.9418], ["O", 0.0103, 0.4864, 0.9638], ["O", 0.3874, 0.3368, 0.8525], ["Ti", 0.6664, 0.8516, 0.8372], ["O", 0.7476, 0.6583, 0.9155], ["O", 0.0173, 0.8752, 0.9163], ["Ti", 0.5331, 0.445, 0.8256], ["O", 0.5749, 0.6492, 0.8292], ["O", 0.1265, 0.0596, 0.6958], ["Ti", 0.1552, 0.5325, 0.7231], ["O", 0.5956, 0.9453, 0.8606], ["Si", 0.8352, 0.1361, 0.9277], ["O", 0.5173, 0.3813, 0.9108], ["Ti", 0.5202, 0.0082, 0.8944], ["O", 0.6987, 0.8323, 0.9644], ["O", 0.2404, 0.1801, 0.7563], ["O", 0.8573, 0.0, 0.9174], ["Ti", 0.0444, 0.5759, 0.7896], ["O", 0.2312, 0.5469, 0.6846], ["O", 0.1784, 0.8121, 0.6379], ["Ti", 0.3745, 0.6233, 0.8165], ["O", 0.0183, 0.0363, 0.638], ["O", 0.8115, 0.2136, 0.6385], ["Ti", 0.1122, 0.4394, 0.9377], ["O", 0.6877, 0.1206, 0.9131], ["O", 0.0953, 0.8915, 0.8577], ["Ti", 0.6866, 0.6428, 0.8774], ["O", 0.9557, 0.3746, 0.7111], ["O", 0.0664, 0.6098, 0.7502], ["O", 0.5196, 0.0091, 0.6367], ["O", 0.4848, 0.85, 0.6875], ["Ti", 0.0185, 0.9718, 0.8812], ["Ti", 0.9537, 0.6715, 0.7221], ["Ti", 0.7789, 0.3335, 0.7155], ["O", 0.3122, 0.1416, 0.9633], ["O", 0.0115, 0.5163, 0.6373], ["O", 0.029, 0.1151, 0.8567], ["O", 0.7651, 0.4335, 0.6775], ["O", 0.5058, 0.5077, 0.6375], ["O", 0.3266, 0.6625, 0.9654], ["O", 0.3852, 0.4615, 0.7974], ["Ti", 0.1601, 0.6554, 0.6586], ["O", 0.4503, 0.8169, 0.9088], ["Si", 0.1301, 0.8811, 0.8229], ["O", 0.8212, 0.6637, 0.9648], ["Ti", 0.7721, 0.0407, 0.7322], ["O", 0.0814, 0.254, 0.7988], ["O", 0.5132, 0.5041, 0.9648], ["Ti", 0.9956, 0.0852, 0.818], ["O", 0.6666, 0.862, 0.6388], ["O", 0.8799, 0.4005, 0.7952], ["O", 0.1977, 0.621, 0.9166], ["O", 0.7149, 0.189, 0.7465], ["Ti", 0.2304, 0.3289, 0.7732], ["Ti", 0.7012, 0.5824, 0.67], ["O", 0.0045, 0.9766, 0.9647], ["O", 0.8275, 0.147, 0.9632], ["Ti", 0.3414, 0.6197, 0.8915], ["Ti", 0.641, 0.4885, 0.9421], ["O", 0.1907, 0.3356, 0.6373], ["O", 0.6339, 0.3187, 0.6331], ["O", 0.9433, 0.0653, 0.7448], ["O", 0.6568, 0.1751, 0.6839], ["O", 0.3181, 0.6487, 0.6365], ["O", 0.2073, 0.5739, 0.7968], ["O", 0.9695, 0.291, 0.9171], ["O", 0.2684, 0.4284, 0.905], ["O", 0.7982, 0.9759, 0.8125], ["Ti", 0.1803, 0.1613, 0.6605], ["Ti", 0.8445, 0.84, 0.9411], ["O", 0.6407, 0.8555, 0.7409], ["O", 0.1673, 0.3442, 0.964], ["O", 0.0842, 0.6699, 0.6954], ["O", 0.668, 0.358, 0.9631], ["O", 0.4758, 0.9558, 0.9642], ["Ti", 0.2027, 0.005, 0.9354], ["O", 0.2999, 0.9347, 0.8179], ["O", 0.4908, 0.8222, 0.8137], ["O", 0.5349, 0.6071, 0.689]]}, "definitions": "The barrier for holes is the channel's valence edge less the insulator's, and that for electrons is the insulator's conduction edge less the channel's. By our own rule, the glass's valence edge passes over one filled level for every 20 anions, which in oxides usually puts it 0.2 to 0.7 eV under the highest, and with nitrogen can put it further. Its conduction edge passes over up to as many empty levels that are spread over fewer than ten atoms.", "notes_on_the_results": {"known_limit": "Against 12 measured cases on GaN and SiC, ten of this method's conduction edges were within about 0.8 eV, as often high as low. MgO's was about 3 eV too low, and that of an oxide of Al and Ti 1.5 eV too high. So a change in the barrier for electrons between insulators was no better than predicting none. "}, "run_times": ["r²SCAN and HSE06 on the channel's crystal (8 atoms): 8 s on 16 vCPUs (Intel Xeon).", "melt, quench and vibrations of the glass with PET-MAD, 6 runs (108 atoms): 3,238 to 3,544 s each on 4 vCPUs (AMD EPYC).", "r²SCAN relaxation of the glass in the DFT code, 6 runs (108 atoms): 211 to 749 s each on 16 vCPUs (AMD EPYC, Intel Xeon).", "levels of the glass in the DFT code, once with HSE06 and twice with dielectric-dependent PBE0, 6 runs (108 atoms): 334 to 877 s each on 16 vCPUs (AMD EPYC, Intel Xeon).", "melt and quench of the insulator on the channel with PET-MAD, 10 runs (276 atoms): 779 to 1,885 s each on 16 vCPUs (AMD EPYC, Intel Xeon).", "r²SCAN relaxation of the stack in the DFT code, 10 runs (372 atoms): 188 to 739 s each on 16 vCPUs (AMD EPYC, Intel Xeon)."]}